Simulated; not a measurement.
{"formula": "Ti3Pt4Cu", "space_group": "Pmma", "property": "relaxed structure and formation energy", "method": {"name": "r²SCAN", "program": "our DFT code", "known_error": "On alloys and other crystals with few anions or none in our tests, it missed measured formation enthalpies by 0.05 eV per atom and volumes by 1.5% on average. Its competing phases and elements may have used any of our builds. Put on one zero, their energies agreed within 0.13 meV per atom in nine of ten, but about one magnetic run in fifty ended in another state."}, "notes": ["A learned potential took the relaxation's first steps, and DFT finished it. No distortion of lower symmetry was looked for, except any that an order of spins or orbitals brings, so the crystal may be unstable against one.", "The values with spin–orbit coupling rest on a further run, with no atom moved and the spins started along c. All the others leave it out. In our tests on six compounds, our DFT code and VASP differed by 0.01 eV per atom on average in the coupling's effect on the formation energy.", "The hull is built from a list of measured and predicted phases of these elements, in the same method. Most of those were relaxed by a learned potential and then loosely by DFT, which in a few left the potential's cell as it was.", "In our tests the cohesive energies of 22 transition metals missed by 0.4 eV per atom on average, and a compound carries its elements' errors in proportion.", "The states at the Fermi level are averaged over about 0.1 eV.", "A label such as Ti1 counts that element's sites, in the structure's order.", "The formation energy is relative to ω-Ti (lower in r²SCAN than its usual form), fcc Pt and fcc Cu.", "Our list of phases has no other structure of this formula, so none was compared.", "r²SCAN can give a metal moments that are too large, or that the real one lacks, and can choose the wrong order."], "values": {"formation_energy_eV_per_atom": -0.869, "energy_above_hull_meV_per_atom": 44, "cohesive_energy_eV_per_atom": 5.95, "band_gap_eV": 0.0, "states_at_fermi_level_per_eV_per_atom": 0.44, "unenhanced_sommerfeld_coefficient_mJ_per_K2_per_mol_of_atoms": 1.03, "density_g_per_cm3": 13.78, "volume_Å3_per_atom": 14.87, "magnetic_order": "antiferromagnetic", "kind_of_order_is_decided_in_this_method": true, "net_moment_μB_per_formula_unit": 0.0, "formation_energy_with_spin_orbit_eV_per_atom": -0.857, "band_gap_with_spin_orbit_eV": 0.0, "states_at_fermi_level_with_spin_orbit_per_eV_per_atom": 0.46, "dimensions_of_bonding": 3, "is_polar": false, "nearest_neighbours_Å": {"Ti–Pt": 2.66, "Pt–Cu": 2.71}, "neighbours": {"Ti1": "8 Pt (4 at 2.73 and 4 at 2.75 Å), 2 Cu at 2.78 Å and 2 Ti at 2.89 Å [cuboctahedron]", "Ti2": "8 Pt (6 at 2.72 and 2 at 2.79 Å) and 4 Ti (2 at 2.78 and 2 at 2.89 Å) [anticuboctahedron]", "Ti3": "8 Pt (2 at 2.66, 4 at 2.74 and 2 at 2.82 Å), 2 Ti at 2.78 Å and 2 Cu at 2.81 Å [anticuboctahedron]", "Pt1": "6 Ti (2 at 2.72, 2 at 2.74 and 2 at 2.75 Å), 2 Cu at 2.74 Å and 4 Pt (1 at 2.75, 1 at 2.81 and 2 at 2.87 Å) [cuboctahedron]", "Pt2": "6 Ti at 2.66 to 2.82 Å, 2 Cu at 2.71 Å and 4 Pt (1 at 2.75, 1 at 2.81 and 2 at 2.87 Å) [anticuboctahedron]", "Cu": "8 Pt (4 at 2.71 and 4 at 2.74 Å) and 4 Ti (2 at 2.78 and 2 at 2.81 Å) [cuboctahedron]"}, "lowest_mixture_of_other_formulas": [{"formula": "TiPt2Cu", "space_group": "I4/mmm", "share_of_atoms": 0.5, "formation_energy_eV_per_atom": -0.822, "structure_is_from": "Alexandria"}, {"formula": "TiPt", "space_group": "P2_1/m", "share_of_atoms": 0.5, "formation_energy_eV_per_atom": -1.005, "structure_is_by_analogy": true}], "energy_above_that_mixture_meV_per_atom": 44}, "structure": {"cell": {"a": 9.047, "b": 5.557, "c": 4.733}, "sites": [["Ti", "2a", 0, 0, 0], ["Ti", "2e", 0.25, 0, 0.3812], ["Ti", "2f", 0.25, 0.5, 0.3528], ["Pt", "4h", 0, 0.2529, 0.5], ["Pt", "4k", 0.25, 0.2527, 0.8726], ["Cu", "2b", 0, 0.5, 0]], "relaxed_in": "r²SCAN", "before_relaxation": {"source": "a calculated one from the Alexandria database", "space_group": "Pmma", "cell": {"a": 9.129, "b": 5.568, "c": 4.782}, "sites": [["Ti", "2a", 0, 0, 0], ["Ti", "2e", 0.25, 0, 0.3834], ["Ti", "2f", 0.25, 0.5, 0.3536], ["Pt", "4h", 0, 0.2519, 0.5], ["Pt", "4k", 0.25, 0.2517, 0.8738], ["Cu", "2b", 0, 0.5, 0]]}}, "run_times": {"relaxation_and_ground_state": ["The learned potential PET-MAD, first guess at the structure, which DFT may not use (16 atoms): 10 s on 4 vCPUs (Intel Xeon).", "Our DFT code, r²SCAN single point, 2 runs (16 atoms): 23 s (48 k-points, spin-polarised) and 29 s (144 k-points, light settings) on 4 vCPUs (Intel Xeon).", "Our DFT code, r²SCAN single point, 34 runs (spin-polarised): from 12 s (16 atoms, 144 k-points, light settings) to 3.7 min (32 atoms, 72 k-points, light settings) on 16 vCPUs, summing to 33 min.", "Our DFT code, r²SCAN relaxation, 2 runs (spin-polarised, 5 steps): 44 s (16 atoms, 150 k-points) and 62 s (32 atoms, 96 k-points) on 16 vCPUs (Intel Xeon).", "Our DFT code, r²SCAN single point, 3 runs (16 atoms, 144 k-points, spin-polarised, light settings): 63 s to 5.8 min each on 16 vCPUs (Intel Xeon), summing to 11 min.", "Our DFT code, r²SCAN single point with band energies (32 atoms, 192 k-points, bands at 109 k-points, spin-polarised): 3.5 min on 16 vCPUs (Intel Xeon).", "Our DFT code, r²SCAN single point with density of states (32 atoms, 48 k-points, 384-point k-mesh for the density of states, spin-polarised): 64 s on 16 vCPUs (Intel Xeon).", "Our DFT code, r²SCAN+SOC single point with density of states (32 atoms, 48 k-points, 384-point k-mesh for the density of states): 5.2 min on 16 vCPUs (Intel Xeon).", "Together these used 15 vCPU-hours."]}}